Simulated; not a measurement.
{"formula": "Li5Fe5Ti2O12", "space_group": "C2", "property": "relaxed structure and formation energy", "method": {"name": "r²SCAN+U (U = 2.5 eV on Fe and 1.4 eV on Ti)", "program": "dft", "known_error": "On oxides and halides with a U in our tests, it missed measured formation enthalpies by 0.03 eV per atom and volumes by 1% on average. Its competing phases and elements may have used any of our builds. Put on one zero, their energies agreed within 0.13 meV per atom in nine of ten, but about one magnetic run in fifty ended in another state."}, "notes": ["A learned potential took the relaxation's first steps, and DFT finished it. No distortion of lower symmetry was looked for, except any that an order of spins or orbitals brings, so the crystal may be unstable against one.", "The hull is built from a list of measured and predicted phases of these elements, in the same method. Most of those were relaxed by a learned potential and then loosely by DFT, which in a few left the potential's cell as it was.", "The energies of the metals with a U, and of O₂, F₂ and Cl₂, each have a shift that is fitted to measured formation enthalpies.", "A label such as Li1 counts that element's sites, in the structure's order.", "The formation energy is relative to bcc Li, Fe's fitted energy, Ti's fitted energy and O₂'s fitted energy.", "Our list of phases has no other structure of this formula, so none was compared.", "Its gap is called direct or indirect in the zone of the magnetic cell, which is twice as large as the crystal's primitive cell and folds its bands.", "In our tests on oxides, the gap in r²SCAN with a U missed measured ones by 0.5 eV on average, and was about as often too wide as too narrow.", "r²SCAN+U can choose the wrong magnetic order, or give one to a crystal that really has none."], "caution": "Some of these results are doubtful; see the notes after them.", "values": {"formation_energy_eV_per_atom": -2.216, "energy_above_hull_meV_per_atom": 28, "band_gap_eV": 1.33, "gap_is_direct": true, "least_direct_gap_eV": 1.33, "density_g_per_cm3": 4.42, "volume_Å3_per_atom": 9.42, "magnetic_order": "antiferromagnetic", "kind_of_order_is_decided_in_this_method": true, "net_moment_μB_per_formula_unit": 0.0, "dimensions_of_bonding": 3, "is_polar": true, "nearest_neighbours_Å": {"Ti–O": 1.96, "Fe–O": 2.03, "Li–O": 2.03}, "neighbours": {"Li1, Li2 and Li3": "6 O at 2.03 to 2.34 Å [LiO₆ octahedron, uneven bonds, angles 82 to 96°]", "Fe1": "6 O (2 at 2.03, 2 at 2.04 and 2 at 2.05 Å) [FeO₆ octahedron, angles 82 to 94°]", "Fe2 and Fe3": "6 O at 2.06 to 2.18 Å [FeO₆ octahedron, angles 82 to 94°]", "Fe4": "6 O at 2.05 to 2.21 Å [FeO₆ octahedron, angles 82 to 98°]", "Ti1 and Ti2": "6 O at 1.96 to 2.02 Å [TiO₆ octahedron, angles 85 to 97°]", "O1, O2 and O5": "1 Ti at 1.96 to 2.02 Å, 2 Li at 2.03 to 2.34 Å and 3 Fe at 2.05 to 2.21 Å", "O3, O4 and O6": "1 Ti at 1.96 to 2.01 Å, 2 Fe at 2.03 to 2.21 Å and 3 Li at 2.04 to 2.27 Å"}, "shortest_distances_of_other_pairs_Å": {"Fe–Ti": 2.9, "Li–Ti": 2.92, "Li–Fe": 2.94, "Li–Li": 2.95, "Fe–Fe": 2.95}, "lowest_mixture_of_other_formulas": [{"formula": "Li2TiO3", "space_group": "C2/c", "share_of_atoms": 0.5, "formation_energy_eV_per_atom": -2.877, "structure_is_from": "the Materials Project"}, {"formula": "Fe3O4", "space_group": "Imma", "share_of_atoms": 0.292, "formation_energy_eV_per_atom": -1.65, "structure_is_from": "the Materials Project"}, {"formula": "LiFeO2", "space_group": "I4_1/amd", "share_of_atoms": 0.167, "formation_energy_eV_per_atom": -1.949, "structure_is_from": "the Materials Project"}, {"formula": "Fe", "share_of_atoms": 0.042}], "energy_above_that_mixture_meV_per_atom": 28}, "structure": {"cell": {"a": 5.142, "b": 9.008, "c": 9.951, "beta": 101.16}, "sites": [["Li", "2a", 0, 0, 0], ["Li", "4c", 0.2507, 0.8309, 0.248], ["Li", "4c", 0.2486, 0.0036, 0.7539], ["Fe", "2a", 0, 0.3351, 0], ["Fe", "2b", 0, 0.4981, 0.5], ["Fe", "2b", 0, 0.8376, 0.5], ["Fe", "4c", 0.2508, 0.1632, 0.2481], ["Ti", "2a", 0, 0.6637, 0], ["Ti", "2b", 0, 0.1596, 0.5], ["O", "4c", 0.111, 0.0144, 0.3724], ["O", "4c", 0.1202, 0.3227, 0.3875], ["O", "4c", 0.1048, 0.5037, 0.8867], ["O", "4c", 0.1293, 0.8164, 0.8813], ["O", "4c", 0.1462, 0.6631, 0.3824], ["O", "4c", 0.1426, 0.1763, 0.8873]], "relaxed_in": "r²SCAN+U (U = 2.5 eV on Fe and 1.4 eV on Ti)", "before_relaxation": {"source": "a calculated one from the Materials Project", "space_group": "C2", "cell": {"a": 5.164, "b": 9.158, "c": 10.03, "beta": 101.48}, "sites": [["Li", "2a", 0, 0, 0], ["Li", "4c", 0.2472, 0.8403, 0.2448], ["Li", "4c", 0.2479, 0.0026, 0.7536], ["Fe", "2a", 0, 0.3393, 0], ["Fe", "2b", 0, 0.5012, 0.5], ["Fe", "2b", 0, 0.843, 0.5], ["Fe", "4c", 0.2495, 0.1661, 0.2481], ["Ti", "2a", 0, 0.6682, 0], ["Ti", "2b", 0, 0.174, 0.5], ["O", "4c", 0.1034, 0.017, 0.3798], ["O", "4c", 0.1043, 0.3253, 0.3815], ["O", "4c", 0.105, 0.5082, 0.8862], ["O", "4c", 0.128, 0.8232, 0.8858], ["O", "4c", 0.1319, 0.6716, 0.3821], ["O", "4c", 0.1372, 0.1786, 0.8856]]}}, "notes_on_the_results": {"notes": ["Through its 6 O, Li1 shares edges with 4 Li, 5 Fe and 3 Ti, and corners with 4 Li (Li–O–Li 171 to 172°) and 2 Fe. Through their 6 O, Li2 and Li3 each share edges with 4 Li, 6 Fe and 2 Ti, and corners with 1 Li (Li–O–Li 171 to 172°), 3 Fe and 2 Ti. Through its 6 O, Fe1 shares edges with 7 Li, 2 Fe and 3 Ti, and corners with 4 Li and 2 Fe (Fe–O–Fe 172°). Through their 6 O, Fe2 and Fe3 each share edges with 4 Li, 5 Fe and 3 Ti, and corners with 4 Li and 2 Fe (Fe–O–Fe 172 to 173°). Through its 6 O, Fe4 shares edges with 7 Li, 3 Fe and 2 Ti, and corners with 1 Li, 3 Fe (Fe–O–Fe 172 to 173°) and 2 Ti. Through its 6 O, Ti1 shares edges with 7 Li and 5 Fe, and corners with 4 Li and 2 Fe. Through its 6 O, Ti2 shares edges with 4 Li and 8 Fe, and corners with 4 Li and 2 Fe.", "The lowest calculated mixture of competing phases rests on the fitted energy of Fe, with which that metal's compounds are usually off by 0.1 eV for each of its atoms, and seldom by over 0.3. Alloys and other metal-rich compounds of Fe are left out in r²SCAN+U, and one of them might lower the mixture.", "Occupations of the d shells' natural orbitals, out of 1 for each spin, with U = 2.5 eV on Fe and 1.4 eV on Ti: Fe1, majority 1.00 × 3, 0.99 × 2 and minority 0.28, 0.27, 0.10, 0.09 × 2; Fe2, majority 1.00 × 2, 0.99 × 3 and minority 0.95, 0.14, 0.11, 0.05, 0.04; Fe3, majority 1.00 × 2, 0.99 × 3 and minority 0.95, 0.15, 0.09, 0.05 × 2; Fe4, majority 1.00 × 3, 0.99 × 2 and minority 0.97, 0.15, 0.08, 0.05, 0.04. Other sites are left out.", "The electrons with a U may settle in several states, and this is the lowest that a search found in this cell."]}, "run_times": {"relaxation_and_ground_state": ["The learned potential PET-OMat, first guess at the structure, which DFT may not use (24 atoms): 8 s on 4 vCPUs (Intel Xeon).", "r²SCAN+U single point, 13 runs (24 atoms, spin-polarised): from 60 s (45 k-points, light settings) to 2.5 min (45 k-points) on 4 vCPUs (Intel Xeon), summing to 17 min.", "r²SCAN+U single point, 16 runs (spin-polarised): from 9 s (24 atoms, 45 k-points, light settings) to 45 s (48 atoms, 24 k-points, light settings) on 16 vCPUs, summing to 6.5 min.", "r²SCAN+U search for the lowest filling of the orbitals, 2 runs (spin-polarised, light settings): 89 s (48 atoms, 6 k-points) and 9.5 min (24 atoms, 12 k-points) on 4 vCPUs (Intel Xeon).", "r²SCAN+U relaxation (24 atoms, 108 k-points, spin-polarised, 8 steps): 87 s on 16 vCPUs (Intel Xeon).", "r²SCAN+U single point (24 atoms, 45 k-points, light settings): 50 s on 4 vCPUs (Intel Xeon).", "r²SCAN+U single point with band energies, 2 runs (48 atoms, 90 k-points, spin-polarised): 43 s (bands at 31 k-points) and 3.0 min (bands at 82 k-points) on 16 vCPUs.", "Together these used 5.0 vCPU-hours."]}}